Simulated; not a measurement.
{"series": "Zr(CH3O)(MeCp)2* (MeCp is methylcyclopentadienyl, C6H7), on the clean faces of conductors", "what_changes": "the face", "about": "These values are gathered from the members' own records, and the series may have further members that aren't given here. A pair of members is compared in the methods that have both. The methods disagree on it if two put it in opposite orders, each by more than any stated margin, and it's otherwise too close to tell if one is within that margin. Signs are counted likewise. A percentage is null where the mean size is within the margin. Agreement between methods doesn't show that they're right.", "quantities": [{"quantity": "the energy of Zr(solid) + 13 CH4(g) + H2O(g) → Zr(CH3O)(MeCp)2* + 18.5 H2(g), in eV", "methods_and_checks": ["Plane-wave PAW DFT. rev-vdW-DF2 made the structures and vibrations, from starts that learned potentials proposed, and r²SCAN+rVV10, optB88-vdW and RPBE are single points on those structures. optB88-vdW is close kin to rev-vdW-DF2, so their agreement shows little, and RPBE has no dispersion, so it binds large fragments too weakly. A star marks what is adsorbed. Each fragment is alone in its cell on a clean face, where a film that grows is crowded and rough. Energies are electronic, with no zero-point energy unless they say so. Against 9 binding energies of H, O and small molecules on Ru, Rh and Ir, derived from measurements, the mean absolute error was 0.33 eV (29% of the mean size) in rev-vdW-DF2, 0.49 (43%) in r²SCAN+rVV10, 0.33 (29%) in optB88-vdW and 0.29 (25%) in RPBE. In rev-vdW-DF2, all of them were too strong. RPBE's error is mostly that of NH₃ and two alkanes, which it binds too weakly or not at all. In rev-vdW-DF2, 7 differences between them of over 0.2 eV (0.61 on average) were 25% off, and 100% had the right sign. So rev-vdW-DF2 missed our pass mark (0.2 eV and 25%, with differences under 50% off and 85% right in sign). Trends between faces are barely tested. No measured case had a halogen, a precursor or a large ligand, or was on Mo or a compound. In all 26 whole reactions that were checked against tabulated enthalpies (of metal halides, carbonyls and RuO₄), all four methods put the way from the gaseous precursor to the film too far uphill, by a mean 1.6 to 1.9 eV a molecule (47% to 57% of the mean size). Their spread doesn't show this error, and how it's shared among the steps is unknown."], "members": [{"member": "D0₂₃-ZrAl₃(110)", "note": "In DFT 1 of its 4 starts didn't stay whole, and the lowest of those became Zr(CH3O)(MeCp)* + (MeCp)*, so this minimum may be a high and short-lived one, whose energy is no guide to how strongly the face binds it.", "rev-vdW-DF2": 8.87, "r²SCAN+rVV10": 10.29, "optB88-vdW": 8.52, "RPBE": 12.51}, {"member": "ZrSi₂(021)", "rev-vdW-DF2": 8.96, "r²SCAN+rVV10": 10.31, "optB88-vdW": 8.66, "RPBE": 12.98}], "agreement": {"margin": 0.05, "all methods but RPBE": {"on_each_member's_sign": {"agree": 2, "disagree": 0}, "on_each_pair's_order": {"agree": 0, "disagree": 0, "too_close_to_tell": 1}}, "all methods": {"on_each_member's_sign": {"agree": 2, "disagree": 0}, "on_each_pair's_order": {"agree": 0, "disagree": 0, "too_close_to_tell": 1}}, "r²SCAN+rVV10 against rev-vdW-DF2": {"on_each_member's_sign": {"agree": 2, "disagree": 0}, "on_each_pair's_order": {"agree": 0, "disagree": 0, "too_close_to_tell": 1}, "mean_difference": 1.38, "mean_absolute_difference_as_percent_of_the_mean_size": 15.5, "mean_absolute_difference_in_changes_between_members_as_percent_of_their_mean_size": 77.8}, "optB88-vdW against rev-vdW-DF2": {"on_each_member's_sign": {"agree": 2, "disagree": 0}, "on_each_pair's_order": {"agree": 1, "disagree": 0}, "mean_difference": -0.325, "mean_absolute_difference_as_percent_of_the_mean_size": 3.6, "mean_absolute_difference_in_changes_between_members_as_percent_of_their_mean_size": 55.6}, "RPBE against rev-vdW-DF2": {"on_each_member's_sign": {"agree": 2, "disagree": 0}, "on_each_pair's_order": {"agree": 1, "disagree": 0}, "mean_difference": 3.83, "mean_absolute_difference_as_percent_of_the_mean_size": 43.0, "mean_absolute_difference_in_changes_between_members_as_percent_of_their_mean_size": 422.2}}}]}